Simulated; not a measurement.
{"formula": "Al2BiP", "space_group": "I-42d", "property": "phonon spectrum", "method": {"name": "harmonic phonons by finite displacements in r²SCAN+rVV10", "program": "The DFT code for the forces and phonopy 4.13 for the interpolation, with our own scripts for the force constants and sums", "known_error": "In our tests of r²SCAN on insulators without moments, the highest optical frequency at Γ, without any longitudinal shift, was typically 1.3% from the measured one (91 crystals) and the entropy at 298 K 1.2% (62), with nine in ten within about 6 and 4%, but one soft polar mode was 30% too low."}, "notes": ["The force constants are from frozen waves at 4 distinct wavevectors, on a superlattice that is at least 11 Å across.", "The LO–TO splitting is from Born charges and ε∞ found by perturbation theory with r²SCAN.", "The optical frequencies at Γ are without the shift of the longitudinal modes.", "The sums over the modes are given whether or not the crystal survives to each temperature, and leave out anharmonicity and thermal expansion.", "An instability between the calculated wavevectors could be missed, as could a weak one to a uniform strain.", "The Debye temperature is that of a Debye spectrum with the same mean frequency, and can lie far from the usual one, which rests on the sound waves.", "The dispersion's lines are in the reciprocal axes of the conventional cell, and run from Γ up to the wave that doubles the primitive cell. A point with * is interpolated, which is least sure for the lowest branches, and can make a real mode imaginary. At ζ = 0 the longitudinal modes have their shift for that direction.", "Wavevectors q are in the reciprocal axes of the conventional cell.", "The vibrations are calculated without spin–orbit coupling, which can shift them with such heavy atoms.", "The remaining notes are on the crystal's structure and ground state.", "Without spin–orbit coupling, the gap in r²SCAN+rVV10 of a compound of Pb, Bi or Po can be far wider than the real one, as it is in PbTe and Bi₂Te₃.", "With spin–orbit coupling a gap in r²SCAN+rVV10 is usually too narrow, so it needn't be nearer the real one than the gap without."], "structure": {"cell": {"a": 5.901, "c": 11.65}, "sites": [["Al", "8d", 0.297, 0.25, 0.125], ["Bi", "4a", 0, 0, 0], ["P", "4b", 0, 0, 0.5]], "relaxed_in": "r²SCAN+rVV10", "starting_structure": "a calculated one from the Alexandria database"}, "values": {"has_imaginary_modes": false, "highest_frequency_cm-1": 445, "optical_frequencies_at_gamma_cm-1": [64, 64, 84, 120, 133, 133, 211, 211, 250, 272, 272, 294, 308, 312, 364, 364, 368, 376, 413, 413, 420], "highest_longitudinal_frequency_at_gamma_cm-1": 445, "frequencies_at_zone_boundary_cm-1": {"q = (1/2, 1/2, 0)": [49, 49, 53, 53, 67, 67, 125, 125, 183, 183, 234, 234, 287, 287, 298, 298, 340, 340, 370, 370, 401, 401, 418, 418], "q = (1/2, 0, 1/2)": [52, 61, 64, 76, 76, 80, 130, 141, 159, 194, 211, 230, 281, 283, 287, 288, 328, 336, 370, 371, 407, 410, 412, 415], "q = (0, 0, 1)": [53, 53, 61, 61, 62, 62, 118, 118, 173, 173, 224, 224, 270, 270, 302, 302, 361, 361, 365, 365, 403, 403, 428, 428]}, "dispersion_cm-1": {"(ζ, 0, 0)": {"ζ = 0": [0, 0, 0, 64, 64, 84, 120, 133, 134, 211, 211, 250, 272, 275, 294, 308, 312, 364, 368, 372, 376, 413, 420, 436], "ζ = 1/4*": [36, 40, 54, 67, 70, 81, 118, 136, 140, 209, 212, 241, 273, 276, 291, 308, 315, 349, 367, 378, 379, 410, 418, 432], "ζ = 1/2*": [53, 59, 61, 74, 79, 81, 127, 142, 159, 205, 206, 222, 281, 283, 285, 291, 328, 336, 368, 388, 388, 406, 416, 421], "ζ = 3/4*": [54, 58, 61, 65, 70, 75, 125, 129, 174, 183, 214, 219, 272, 274, 298, 298, 344, 350, 367, 386, 399, 404, 419, 420], "ζ = 1": [53, 53, 61, 61, 62, 62, 118, 118, 173, 173, 224, 224, 270, 270, 302, 302, 361, 361, 365, 365, 403, 403, 428, 428]}, "(ζ, ζ, 0)": {"ζ = 0": [0, 0, 0, 64, 64, 84, 120, 133, 134, 211, 211, 250, 272, 275, 294, 308, 312, 364, 368, 372, 376, 413, 420, 436], "ζ = 1/8*": [22, 29, 44, 64, 69, 81, 117, 133, 139, 209, 213, 245, 273, 275, 293, 311, 312, 357, 369, 372, 379, 413, 418, 434], "ζ = 1/4*": [40, 51, 60, 67, 69, 78, 117, 132, 149, 204, 221, 236, 275, 281, 290, 308, 321, 343, 370, 372, 385, 413, 414, 427], "ζ = 3/8*": [50, 51, 60, 61, 65, 69, 121, 130, 166, 195, 229, 234, 283, 286, 292, 303, 332, 340, 371, 371, 391, 409, 416, 420], "ζ = 1/2": [49, 49, 53, 53, 67, 67, 125, 125, 183, 183, 234, 234, 287, 287, 298, 298, 340, 340, 370, 370, 401, 401, 418, 418]}, "(0, 0, ζ)": {"ζ = 0": [0, 0, 0, 64, 64, 84, 121, 133, 133, 211, 211, 250, 272, 272, 301, 308, 312, 364, 364, 368, 376, 413, 413, 445], "ζ = 1/4*": [19, 19, 31, 64, 64, 81, 120, 130, 130, 213, 213, 244, 272, 272, 295, 315, 322, 359, 364, 364, 389, 412, 412, 444], "ζ = 1/2*": [36, 36, 53, 64, 64, 75, 123, 125, 125, 218, 218, 227, 271, 271, 293, 316, 340, 355, 364, 364, 404, 408, 408, 441], "ζ = 3/4*": [48, 48, 60, 62, 62, 68, 120, 120, 143, 203, 222, 222, 271, 271, 296, 310, 355, 360, 365, 365, 404, 404, 417, 435], "ζ = 1": [53, 53, 61, 61, 62, 62, 118, 118, 173, 173, 224, 224, 270, 270, 302, 302, 361, 361, 365, 365, 403, 403, 428, 428]}}, "density_of_states": {"bin_width_cm-1": 25, "percent_of_modes": [0, 3, 18, 4, 3, 7, 2, 3, 7, 4, 2, 12, 3, 7, 7, 4, 13, 1]}, "mean_frequency_cm-1": 235, "mean_frequency_by_element_cm-1": {"Al": 284, "Bi": 87, "P": 286}, "debye_temperature_of_the_mean_frequency_K": 451, "widest_gap_cm-1": 31, "branch_groups": [{"branches": 6, "range_cm-1": [0, 84], "kinetic_energy_percent": {"Bi": 85, "Al": 12}}, {"branches": 6, "range_cm-1": [115, 250], "kinetic_energy_percent": {"Al": 47, "P": 44}}, {"branches": 12, "range_cm-1": [270, 445], "kinetic_energy_percent": {"Al": 71, "P": 26}}], "zero_point_energy_meV_per_atom": 43.7, "vibrational_free_energy_meV_per_atom": {"50 K": 43, "100 K": 39, "200 K": 23, "298 K": -2, "600 K": -121, "1000 K": -337}, "vibrational_entropy_J_per_K_mol_atoms": {"50 K": 4.0, "100 K": 10.0, "200 K": 20.8, "298 K": 29.0, "600 K": 45.3, "1000 K": 57.7}, "isochoric_heat_capacity_J_per_K_mol_atoms": {"50 K": 6.1, "100 K": 11.8, "200 K": 19.1, "298 K": 21.9, "600 K": 24.1, "1000 K": 24.6}, "isochoric_specific_heat_at_298_K_J_per_g_K": 0.298, "mean_on_site_force_constant_N_per_m": {"Al": 144, "Bi": 144, "P": 175}, "rms_displacement_along_one_axis_at_298_K_Å": {"Al": 0.1, "Bi": 0.096, "P": 0.091}, "rms_displacement_along_one_axis_at_0_K_Å": {"Al": 0.054, "Bi": 0.035, "P": 0.05}, "rms_displacement_by_axis_at_298_K_Å": {"Al": {"c": 0.1, "perpendicular to c": 0.1}, "Bi": {"c": 0.1, "perpendicular to c": 0.095}, "P": {"c": 0.089, "perpendicular to c": 0.091}}}, "ground_state": {"method": "r²SCAN+rVV10", "program": "dft", "energy_above_hull_meV_per_atom": 66, "magnetic_order": "none"}, "notes_on_the_results": {"notes": ["The zone's boundary is listed only where a wave doubles the cell. The softest mode there has 86% of its kinetic energy on Bi and 11% on Al. Bi moves furthest."]}, "run_times": {"this_property": ["r²SCAN+rVV10 single point, 9 runs (8 atoms, 128 k-points): 12 to 24 s each on 4 vCPUs (AMD EPYC), summing to 2.9 min.", "r²SCAN+rVV10 single point, 22 runs (16 atoms, 64 k-points): 10 to 16 s each on 16 vCPUs (AMD EPYC), summing to 4.7 min.", "r²SCAN DFPT permittivity and Born charges with their ground state (8 atoms, 147 k-points, 9×9×9 k-mesh for the density and further k-points of its own for the field's response): 3.2 min on 4 vCPUs (Intel Xeon Platinum 8259CL).", "phonopy, phonon spectrum and thermal properties from given force constants (8 atoms): 2 s on 4 vCPUs (Intel Xeon).", "phonopy, phonon density of states from given force constants (8 atoms): 2 s on 4 vCPUs (Intel Xeon).", "phonopy, phonon dispersion from given force constants (8 atoms): 2 s on 4 vCPUs (Intel Xeon).", "Together these used 99 vCPU-minutes."]}}